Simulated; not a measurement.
{"formula": "LaSeS", "space_group": "P2_1/c", "property": "Bader charges", "method": {"name": "r²SCAN, with Bader's analysis of the density", "program": "our DFT code", "known_error": "In our tests on over 100 crystals, our DFT code's and VASP's mean charges of an element differed by 0.01 e in the median, and by about 0.3 e at most, in perchlorates, where our DFT code's match a calculation with all the electrons."}, "notes": ["A Bader charge is not an oxidation state: in a salt it's usually smaller, and in an alloy it also counts how the atoms share the space.", "Our own script averages the atoms' charges, and gives any maximum of the density on a bond between two like atoms of a non-metal or metalloid to those atoms."], "caution": "The crystal's structure or ground state is in some doubt; see the notes after the results.", "values": {"mean_charges_e": {"La": 1.9, "Se": -0.6, "S": -1.29}, "mean_basin_volumes_Å3": {"La": 20.6, "Se": 25.0, "S": 28.3}}, "structure": {"cell": {"a": 8.403, "b": 4.189, "c": 8.397, "beta": 90.19}, "sites": [["La", "4e", 0.2142, 0.2162, 0.3724], ["Se", "4e", 0.4976, 0.6779, 0.3829], ["S", "4e", 0.1336, 0.7389, 0.126]], "relaxed_in": "r²SCAN", "starting_structure": "a calculated one from the Materials Project"}, "ground_state": {"method": "r²SCAN", "program": "our DFT code", "energy_above_hull_meV_per_atom": 0, "magnetic_order": "none"}, "repeats": [{"of": "Bader's analysis", "report": ["The program critic2 divided VASP's r²SCAN density of our DFT code's structure among the atoms by Bader's method.", "Bader charges, in e, as each element's mean: La +1.89, Se −0.60 and S −1.29."]}], "notes_on_the_results": {"notes": ["The remaining notes are on the crystal's structure and ground state.", "In r²SCAN, a gap as narrow as this crystal's is often half the real one, or less."]}, "run_times": {"this_property": ["Our DFT code, r²SCAN single point with Bader charges (12 atoms, 150 k-points): 53 s on 4 vCPUs (Intel Xeon)."]}}